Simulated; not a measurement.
{"formula": "Yb2Pd(BO3)2", "space_group": "P-1", "property": "magnetic ground state among collinear orders", "method": {"name": "r²SCAN", "program": "dft", "known_error": "On compounds of Ce, Yb and the actinides in our tests, it told rightly whether a magnet has a net moment or is an antiferromagnet in 29 of 41, and gave moments to 30 of 43 that have no magnetic order. Its competing phases and elements may have used any of our builds. Put on one zero, their energies agreed within 0.13 meV per atom in nine of ten, but about one magnetic run in fifty ended in another state."}, "notes": ["The moments are spins alone, and a site's is that within a sphere whose radius is about 0.4 of its atom's shortest bond.", "A label such as O1 counts that element's sites, in the structure's order.", "The values with spin–orbit coupling rest on a further run, with no atom moved and the spins started along c. All the others leave it out.", "r²SCAN binds trivalent Yb too weakly, by about 0.6 eV for each Yb atom beyond its usual error, and divalent YbCl₂ by 0.4, in our tests against measurement. It also puts Yb's filled 4f levels too high, which narrows the gap of a compound of divalent Yb or closes it.", "r²SCAN can give a metal moments that are too large, or that the real one lacks, and can choose the wrong order."], "caution": "Some of these results are doubtful; see the notes after them.", "values": {"magnetic_order": "antiferromagnetic", "kind_of_order_is_decided_in_this_method": false, "net_moment_μB_per_formula_unit": 0.0, "site_moments_μB": {"Yb": [0.5, -0.5], "Pd": [0.7, -0.7], "O1": [0.04, -0.04], "O3": [0.05, -0.05]}, "with_spin_orbit": {"sizes_of_spin_moments_μB": {"Yb": 0.37, "Pd": 0.69}}, "without_it_on_the_same_k_points": {"sizes_of_spin_moments_μB": {"Yb": 0.5, "Pd": 0.7}}, "list_of_orders": [{"order": "the ground state's order (spins opposed in all of the Pd–Pd pairs at 4.66 Å, all at 5.72 Å, all at 5.94 Å and none of the Pd–Yb pairs at 3.31 Å)", "energy_meV_per_magnetic_atom": -0.3}, {"order": "parallel spins", "energy_meV_per_magnetic_atom": 0}, {"order": "spins opposed in all of the Pd–Pd pairs at 4.66 Å, none at 5.72 Å, all at 5.94 Å and none of the Pd–Yb pairs at 3.31 Å", "energy_meV_per_magnetic_atom": 0.2}, {"order": "Pd opposed to Yb (spins opposed in none of the Pd–Pd pairs at 4.66 Å, none at 5.72 Å, none at 5.94 Å and all of the Pd–Yb pairs at 3.31 Å)", "energy_meV_per_magnetic_atom": 0.9}]}, "structure": {"cell": {"a": 4.658, "b": 5.717, "c": 5.943, "alpha": 62.99, "beta": 71.42, "gamma": 67.31}, "sites": [["Yb", "2i", 0.2153, 0.3246, 0.2857], ["Pd", "1a", 0, 0, 0], ["B", "2i", 0.4857, 0.7195, 0.263], ["O", "2i", 0.1766, 0.704, 0.3548], ["O", "2i", 0.3091, 0.4633, 0.8481], ["O", "2i", 0.4335, 0.0924, 0.705]], "relaxed_in": "r²SCAN", "starting_structure": "a calculated one from the Alexandria database"}, "ground_state": {"method": "r²SCAN", "program": "dft", "energy_above_hull_meV_per_atom": 226}, "notes_on_the_results": {"notes": ["By their coarse meshes of k-points, the list's energies can be several meV off.", "The magnetic order is undecided, since the lowest states are too close to rank with confidence. One of them has a net moment of 2.0 μB per formula unit, and the values are for another. Pd spins are opposed in all of the Pd–Pd pairs at 4.66 Å and in all at 5.72 Å. Yb spins are parallel out to 3.58 Å, and opposed in all of the Yb–Yb pairs at 3.82 Å and in none at 3.84 Å.", "This is the lowest state found from 18 collinear starts. The list's distances and energies, per Yb or Pd atom, are from rougher runs with fewer k-points, on the structure relaxed from parallel spins. With the full k-points, and relaxed only where that promised a gain, this state lies 0.3 meV per Yb or Pd atom below parallel spins. Relaxing this order promised next to no gain, so its structure is the one to which the parallel start relaxed. The list leaves out further states, from +0.3 up.", "The ground state's Fermi level lies less than 0.1 eV above a gap of about 0.5 eV, with 2 electrons between them for every 22 atoms, and less than 0.1 eV below a gap of about 0.5 eV, with 2 holes between them for every 22 atoms.", "With an open 4f shell on Yb, the crystal may really have a gap: in our tests r²SCAN left none in NaYbS₂, to which HSE06 gave 2.2 eV."]}}